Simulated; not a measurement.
{"formula": "YbZn", "space_group": "Pm-3m", "property": "surface energy and work function", "of": {"face": "(1 1 0)", "termination": "YbZn, with YbZn at 2.51 Å beneath it as cut"}, "method": {"name": "r²SCAN on a slab", "program": "dft", "known_error": "In our r²SCAN tests, work functions were 0.2 eV too low on average and up to 0.7 (37 faces of 16 crystals), and five elements' mean surface energies within 21% of measurement; compounds' are untested."}, "notes": ["The surface stress is rough: in our test on one face of a metal, it went from 0.8 to 1.9 N/m with the mesh and the thickness.", "The cut breaks 22.5 Yb–Zn (3.07 Å) and 11.3 Yb–Yb (3.54 Å) bonds per nm², for the two new faces together.", "The slab is bare and stoichiometric. A learned potential (PET-OMat) chose its cut and starting positions, from which r²SCAN relaxed it. A reconstruction may have been missed, and no other thickness was tried.", "The values leave out spin–orbit coupling.", "The remaining notes are on the crystal's structure and ground state.", "r²SCAN binds trivalent Yb too weakly, by about 0.6 eV for each Yb atom beyond its usual error, and divalent YbCl₂ by 0.4, in our tests against measurement. It also puts Yb's filled 4f levels too high, which narrows the gap of a compound of divalent Yb or closes it."], "caution": "The crystal's structure or ground state is in some doubt; see the notes after the results.", "structure": {"cell": {"a": 3.545}, "sites": [["Yb", "1a", 0, 0, 0], ["Zn", "1b", 0.5, 0.5, 0.5]], "relaxed_in": "r²SCAN", "starting_structure": "a measured one from the Crystallography Open Database", "slab": {"atoms": 12, "thickness_A": 15.0, "surface_cell": {"a": 3.54, "b": 5.01, "gamma": 90.0}}}, "values": {"surface_energy_J_per_m2": 0.98, "work_function_eV": 3.24, "tensile_surface_stress_averaged_over_directions_N_per_m": 0.4, "outer_atoms_move_out_from_slab_middle_A": {"Zn": -0.15, "Yb": 0.03}}, "ground_state": {"method": "r²SCAN", "program": "dft", "energy_above_hull_meV_per_atom": 0, "magnetic_order": "none"}, "notes_on_the_results": {"notes": ["The remaining notes are on the crystal's structure and ground state.", "Its volume ends 7% smaller than in the measured structure from which it began, which is beyond the usual error.", "Learned potentials relaxed some other structures of this formula and put them higher, and DFT didn't calculate them, so one may still be lower.", "Spin–orbit coupling takes the ground state's density of states at the Fermi level from 0.87 to 1.59 per eV per atom. So large a change may come from a sharp peak, and is then unreliable."]}, "run_times": {"this_property": ["The learned potential PET-OMat, first guess at the structure, which DFT may not use (2 atoms): 7 s on 4 vCPUs (AMD EPYC).", "The learned potential PET-OMat, screening and relaxations of candidate slabs, 3 runs (at most 112 atoms): from 17 s (1 face) to 38 s (7 faces) on 16 vCPUs (AMD EPYC), summing to 78 s.", "r²SCAN relaxation in a fixed cell, 3 runs (cell with vacuum): from 17 s (12 atoms, 88 k-points, 4 steps) to 73 s (32 atoms, 40 k-points, 5 steps) on 16 vCPUs (AMD EPYC), summing to 1.8 min.", "r²SCAN relaxation in a fixed cell (8 atoms, 121 k-points, cell with vacuum, 4 steps): 34 s on 4 vCPUs (AMD EPYC).", "r²SCAN single point, 3 runs (cell with vacuum): from 18 s (12 atoms, 176 k-points) to 70 s (32 atoms, 77 k-points) on 16 vCPUs (AMD EPYC), summing to 1.8 min.", "r²SCAN single point, 5 runs: from 11 s (2 atoms, 4,864 k-points) to 60 s (4 atoms, 2,464 k-points) on 4 vCPUs (AMD EPYC), summing to 2.6 min.", "Together these used 91 vCPU-minutes.", "These runs were for 4 cuts of its faces together."]}}